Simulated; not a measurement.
{"formula": "Zr2Rh2In3", "space_group": "C2/m", "property": "orbital make-up of the electronic states", "method": {"name": "r²SCAN, with Löwdin's projections of the states", "program": "our DFT code", "known_error": "In our tests on 61 crystals, our DFT code and VASP agreed within 0.05 eV on a centre and 1 point on a share nine times in ten, but another choice of orbitals often changes a share by 10 to 60% of itself, and typically moves a centre by 0.1 eV, or by 0.3 for an early metal's d and 0.7 for a metal's p."}, "notes": ["Our DFT code projects the states on free atoms' orbitals, made orthogonal by Löwdin's method, and our own script averages over energy, so counts and shares are approximate.", "A shell's centre is the mean energy of the middle 80% of its filled states, over all its element's atoms, and its marks are the means around their 10% and 90% points. Its count includes its share of the bonds, so a formally empty shell has one too.", "Energies are from the Fermi level, and states are counted down to −12 eV, or −17 for Zr 4d, In 5s and In 5p. A shell may have gaps between its marks, so its centre is a mean and needn't be a level. Weight in a distant band can pull a mark far out, and the centre too.", "Densities of states are of both spins, and are converged to about 5%, except beside narrow peaks and in dips. Those at the Fermi level are averaged over about 0.1 eV, so beside a steep edge they take in its tail.", "The rest of the states lies in shells that aren't named, such as most elements' outer s, or in no orbital, as between the atoms. Most metals' empty p shells aren't projected on, so their neighbours' counts and shares take in part of that weight.", "These states are calculated without spin–orbit coupling, which would split In 5p."], "values": {"filled_shells": {"Zr 4d": {"electrons_per_atom": 2.9, "centre_eV": -2.18, "lower_mark_eV": -5.0, "upper_mark_eV": -0.3}, "Rh 4d": {"electrons_per_atom": 8.3, "centre_eV": -2.9, "lower_mark_eV": -4.2, "upper_mark_eV": -1.6}, "In 5s": {"electrons_per_atom": 1.1, "centre_eV": -6.42, "lower_mark_eV": -8.6, "upper_mark_eV": -2.1}, "In 5p": {"electrons_per_atom": 2.3, "centre_eV": -3.22, "lower_mark_eV": -6.9, "upper_mark_eV": -0.6}}, "states_at_the_fermi_level_per_eV_per_atom": 0.53, "mean_states_per_eV_per_atom_in_ranges_from_the_fermi_level": {"−1.5 to 0 eV": 0.6, "−0.3 to 0 eV": 0.6, "0 to 0.3 eV": 0.57, "0 to 1.5 eV": 0.58}, "shares_at_the_fermi_level_percent": {"Zr 4d": 47, "In 5p": 26, "Rh 4d": 19, "In 5s": 2, "the rest": 7}, "states_at_the_fermi_level_per_eV_per_atom_of_its_element": {"Zr 4d": 0.87, "Rh 4d": 0.36, "In 5s": 0.024, "In 5p": 0.32}}, "structure": {"cell": {"a": 9.932, "b": 4.245, "c": 7.087, "beta": 111.27}, "sites": [["Zr", "4i", 0.3444, 0, 0.2001], ["Rh", "4i", 0.3419, 0, 0.8168], ["In", "2a", 0, 0, 0], ["In", "4i", 0.1241, 0, 0.4451]], "relaxed_in": "r²SCAN", "starting_structure": "a calculated one from the Alexandria database"}, "ground_state": {"method": "r²SCAN", "program": "our DFT code", "energy_above_hull_meV_per_atom": 76, "magnetic_order": "none"}, "notes_on_the_results": {"notes": ["Within 1.5 eV of the Fermi level the density of states, per eV and atom and averaged over about 0.1 eV, is highest (0.88) at +1.25 eV. Within 1.5 eV of the Fermi level it is lowest (0.36) at +0.60 eV."]}, "run_times": {"this_property": ["Our DFT code, r²SCAN single point with density of states (7 atoms, 486 k-points, 2,890-point k-mesh for the density of states): 34 s on 16 vCPUs (Intel Xeon)."]}}